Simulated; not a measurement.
{"capacitor": "A film of polar (Pca2₁) Hf₀.₅Zr₀.₅O₂ (001), 8 cation planes thick, at −2% strain, between Mo(110) electrodes", "model": "It's a periodic stack at 0 K, which starts as one domain with abrupt, coherent interfaces, though the search may move their outermost anions. One slab of the electrode joins the film's top to the next image's bottom, which shorts the capacitor. The cell's area is 76.1 Å², each plane has 6 of the film's cations, and the electrodes are strained onto it. The alloy is one ordered arrangement, with the same composition in every layer, so its gap can differ from a random alloy's. The strain is biaxial, and counted from the stress-free polar bulk. Below, the bulk is a crystal that is held at the film's lattice in the plane, and relaxed across it. Unless a change is named, the film starts stoichiometric, with each face ending in half of a plane of O, one for each outermost cation. Polarisation is counted from the cubic fluorite's, with every O kept between its two planes of cations.", "method": "Plane-wave PAW DFT in VASP 6.6.1 at 520 eV, with 2 irreducible k-points, Gaussian smearing of 0.15 eV and no spin. For each face the learned potential PET-MAD proposed structures, from a basin-hopping search of the registry and the outermost atoms' places, at one orientation of the electrode. Where it found several low ones, they were ranked by three DFT steps each, in a film of 6 cation planes whose middle was held as in the bulk. The whole stack's atoms and its third cell vector were then relaxed in r²SCAN+rVV10, with PET-MAD proposing the steps. Every other method is a single point on that structure. A barrier is the distance from the Fermi level to the film's band edge, extrapolated to its outermost cations along the straight line of the electrostatic potential at its middle's atoms, whose slope is the field. In a polar (001) fluorite that line is fitted with a tail from each face, which falls to 31% a plane, so its field is the one that the middle would have without the faces' distortions. r²SCAN+rVV10's edges are those of a crystal that repeats the film's middle, on a Γ-centred mesh and without spin–orbit coupling. Each other method's edges are those, moved by its difference from r²SCAN+rVV10 in the bulk. r²SCAN+rVV10, PBEsol, LDA and RPBE, whose gaps are too small, are each self-consistent in the whole stack, as is TASK, whose gap is wider. The values with HSE06's edges keep r²SCAN+rVV10's potential and Fermi level in the stack. The polarisation is the Berry phase of the crystal that repeats the middle, and the displacement field adds the electrons' response to the film's field, by PBEsol's optical permittivity. A layer's offset is null where it lacks a fifth or more of the bulk's anions. A contact is a pair within 1.2 times the sum of its covalent radii, and isn't a bond where anions lie between two metals.", "known_errors": "These ideal interfaces miss our marks against measured ones, which are rough, oxidised and full of defects. Our 52 barriers with HSE06's edges are a mean of 0.6 eV (28%) off, counting three that we couldn't calculate as wholly wrong, and their changes between electrodes 0.47 eV (94%), with 71% of signs right. In GaN the Fermi level always came out too near the valence band, by up to 1.2 eV. In our own tests, HSE06 in the whole stack differed from its edges alone by a mean of 0.15 eV, and by up to 0.7 (25%). An electrode twice as thick moved two stacks' barriers by up to 0.07 eV (3%), and Quantum ESPRESSO matched VASP's PBEsol barriers to a mean of 0.01 eV (under 1%). The barriers' changes on switching also miss our mark. Eight are a mean of 0.7 eV (130%) from measured ones, which is worse than guessing no change. SrRuO₃'s screening length on BaTiO₃ is 2.1 and 3.4 times two measured ones. An electrode twice as thick moved two stacks' changes by 0.05 eV (14 and 10%). Faces of nearly the same energy can have very different barriers, and the search can miss a lower one. Between HfO₂, Hf₀.₅Zr₀.₅O₂ and ZrO₂ on one electrode, beyond the usual shift between those films, 30% of the barriers differed by over 0.25 eV (14% of their mean), and the worst by 2.5 eV, which can reverse the change on switching. So such a difference may come from the face that was found, and not from the film or electrode.", "numerical_checks": "The relaxation took 6 DFT points, and left a largest force of 0.023 eV/Å. With the faces' tails fitted, r²SCAN+rVV10's voltage across the film, as the top's barrier less the bottom's, is 0.26 V, where a plain line gives 0.08. A single point with spin ended with no moment over 0.05 µB. A finer k-mesh moves PBEsol's barriers by up to 0.019 eV (0.5% of its gap), and the voltage across the film from 0.243 to 0.218 V (by 10%).", "the_film's_bulk": {"lattice": "held at the film's in the plane", "atoms_in_its_cell": 12, "that_cell's_r²SCAN+rVV10_edges_A": [5.14, 4.934, 5.127], "angles_deg": [90.0, 90.0, 90.0], "gaps_eV": {"r²SCAN+rVV10": 4.6, "PBEsol": 4.02, "LDA": 3.97, "RPBE": 4.14, "TASK": 5.31, "HSE06": 5.76}, "the_polar_phase's_r²SCAN+rVV10_polarisation_across_the_film_uC_per_cm2": 60.9, "its_PBEsol_optical_permittivity": 5.24}, "the_electrodes": {"crystal": "bcc Mo", "face": "Mo(110)", "r²SCAN+rVV10_bulk_a_b_c_A": [3.14, 3.14, 3.14], "principal_strains_to_fit_the_film_percent": [0.5, -1.3], "atomic_planes": 5, "atoms_in_its_first_plane": {"Mo": 11}}, "on_switching": {"about": "The downward state is the upward one inverted. Each polarity has its own lowest interfaces, so these include any change in their bonding or registry, which a real electrode may not follow. The effective screening length is ε₀ times the barrier's change over the displacement field's, and is negative where that bonding outweighs the imperfect screening.", "either_electrode": {"electron_barrier_with_the_polarisation_pointing_away_less_towards_it_eV": {"r²SCAN+rVV10": -0.26, "PBEsol": -0.24, "LDA": -0.24, "RPBE": -0.24, "TASK": -0.27, "the_methods_agree_in_sign": "yes", "PBEsol_on_a_finer_k-mesh": -0.22}, "r²SCAN+rVV10_effective_screening_length_A": -0.018}}, "polarised_upwards": {"outcome": "It stays polar, with 102% of the bulk's polarisation across its middle.", "between_the_outermost_cation_planes_A": 17.89, "barriers_at_the_bottom_and_top_eV": {"HSE06's edges on r²SCAN+rVV10's line-up": {"for_electrons": [2.24, 2.5], "for_holes": [3.54, 3.28]}, "r²SCAN+rVV10": {"for_electrons": [1.83, 2.08], "for_holes": [2.79, 2.53]}, "PBEsol": {"for_electrons": [1.54, 1.79], "for_holes": [2.5, 2.25]}, "LDA": {"for_electrons": [1.47, 1.71], "for_holes": [2.51, 2.27]}, "RPBE": {"for_electrons": [1.61, 1.86], "for_holes": [2.55, 2.3]}, "TASK": {"for_electrons": [2.17, 2.44], "for_holes": [3.15, 2.88]}, "PBEsol_on_a_finer_k-mesh": {"for_electrons": [1.56, 1.78], "for_holes": [2.48, 2.26]}}, "upward_field_in_the_film_MV_per_cm": {"r²SCAN+rVV10": 1.4, "PBEsol": 1.4, "LDA": 1.4, "RPBE": 1.4, "TASK": 1.5}, "r²SCAN+rVV10_in_the_middle": {"upward_polarisation_of_its_structure_at_no_field_uC_per_cm2": 62.3, "upward_displacement_field_uC_per_cm2": 62.9, "strain_across_the_film_percent": -0.1}, "r²SCAN+rVV10_cation_planes_from_the_bottom": {"height_A": [0.0, 2.55, 5.12, 7.68, 10.25, 12.81, 15.36, 17.89], "cations'_offset_above_their_layer's_anions_A": [null, 0.29, 0.31, 0.31, 0.31, 0.32, 0.32, null], "that_offset_in_the_bulk_A": [0.3, 0.3, 0.3, 0.3, 0.3, 0.3, 0.3, 0.3], "states_at_the_Fermi_level_per_eV_and_cation": [0.085, 0.0046, 0.00023, 1.7e-05, 4e-05, 0.00056, 0.0074, 0.18], "cations'_mean_Bader_charge_e": [2.47, 2.66, 2.66, 2.66, 2.66, 2.67, 2.66, 2.29]}, "r²SCAN+rVV10_interfaces": {"bottom": {"outermost_cations_to_the_electrode's_first_plane_A": 2.83, "that_plane's_buckling_A": 0.33, "outermost_non-metals'_heights_beyond_those_cations_A": {"O": [1.11, 1.25, 1.25, 1.37, 1.4, 1.42]}, "contacts_from_the_film_to_the_electrode": [{"pair": "O–Mo", "per_nm2": 19.7, "shortest_and_mean_A": [2.05, 2.18]}, {"pair": "Hf–Mo", "per_nm2": 13.1, "shortest_and_mean_A": [2.85, 3.4]}, {"pair": "Zr–Mo", "per_nm2": 11.8, "shortest_and_mean_A": [2.94, 3.32]}], "Bader_charge_of_the_electrode's_nearer_half_e_per_nm2": 3.09, "outermost_non-metals'_mean_Bader_charges_e": {"O": -1.24}, "search": "PET-MAD relaxed 192 structures, and DFT tried 4. In J/m² over the chosen one they had 0.01, 0.00, 0.14, 0.17 in r²SCAN+rVV10, roughly, and -0.04, 0.00, 0.05, 0.05 on PET-MAD."}, "top": {"outermost_cations_to_the_electrode's_first_plane_A": 2.59, "that_plane's_buckling_A": 0.36, "outermost_non-metals'_heights_beyond_those_cations_A": {"O": [0.29, 0.33, 0.42, 0.46, 0.51, 0.9]}, "contacts_from_the_film_to_the_electrode": [{"pair": "O–Mo", "per_nm2": 9.2, "shortest_and_mean_A": [2.06, 2.12]}, {"pair": "Zr–Mo", "per_nm2": 15.8, "shortest_and_mean_A": [2.84, 3.26]}, {"pair": "Hf–Mo", "per_nm2": 14.5, "shortest_and_mean_A": [2.87, 3.25]}], "Bader_charge_of_the_electrode's_nearer_half_e_per_nm2": -0.23, "outermost_non-metals'_mean_Bader_charges_e": {"O": -1.26}, "search": "PET-MAD relaxed 192 structures, and DFT tried 4. In J/m² over the chosen one they had 0.00, 0.04, 0.09, 0.11 in r²SCAN+rVV10, roughly, and 0.00, 0.03, 0.05, 0.05 on PET-MAD."}}, "r²SCAN+rVV10_structure": {"formula": "O96Hf24Zr24Mo55", "cell_A": [[5.14, 0.0, 0.0], [0.004, 14.803, 0.0], [-0.52, -6.168, 32.18]], "only_these_atoms_are_printed": "those from 0.7 Å inside the outermost cations' planes to 3.7 Å outside", "atoms_x_y_z_A": "Mo 0.76 14.28 -2.98; Mo 3.47 12.76 -2.93; Mo 3.95 10.27 -2.92; Mo 2.53 3.25 -2.86; Mo 0.20 1.96 -2.83; Mo 4.98 4.87 -2.81; Mo 1.09 11.56 -2.78; Mo 3.09 0.75 -2.78; Mo 2.39 6.00 -2.78; Mo 1.68 8.96 -2.77; Mo 4.59 7.38 -2.65; O 3.32 4.48 -1.42; O 0.78 3.46 -1.40; O 3.37 8.96 -1.37; O 3.23 14.00 -1.25; O 0.67 13.14 -1.25; O 0.66 8.21 -1.11; Hf 4.89 14.70 -0.04; Zr 2.32 12.46 -0.01; Zr 2.33 2.55 0.00; Zr 2.38 7.52 0.00; Hf 4.94 9.81 0.01; Hf 4.94 4.92 0.04; O 0.68 1.55 0.69; O 3.27 10.81 0.69; Hf 0.01 7.43 17.86; Zr 2.62 4.91 17.88; Hf 0.13 12.47 17.88; Zr 2.67 9.98 17.88; Hf 0.11 2.63 17.89; Zr 2.71 14.58 17.98; O 2.09 11.92 18.19; O 4.64 10.59 18.23; O 0.68 5.58 18.31; O 3.23 6.77 18.35; O 4.03 1.17 18.41; O 1.44 1.30 18.79; Mo 2.07 12.10 20.33; Mo 4.80 10.64 20.34; Mo 0.69 5.29 20.35; Mo 3.09 6.72 20.41; Mo 1.29 2.65 20.50; Mo 3.96 1.29 20.50; Mo 1.48 14.76 20.52; Mo 4.33 13.40 20.53; Mo 3.58 3.98 20.55; Mo 2.53 9.36 20.66; Mo 0.23 8.04 20.68"}}, "run_times": ["r²SCAN+rVV10 relaxation of the film's bulk crystal in VASP, 2 runs (12 atoms): 683 to 974 s each on 32 vCPUs (AMD EPYC).", "r²SCAN+rVV10, PBEsol, LDA, RPBE, TASK band edges of the film's bulk crystal in VASP (12 atoms): 153 s on 32 vCPUs (AMD EPYC).", "HSE06 band edges of the film's bulk crystal in VASP (12 atoms): 2,646 s on 32 vCPUs (AMD EPYC).", "r²SCAN+rVV10 Berry phases and PBEsol optical permittivity of the film's bulk crystal in VASP (12 atoms): 1,337 s on 32 vCPUs (AMD EPYC).", "r²SCAN+rVV10 relaxation of an electrode's bulk crystal in VASP (2 atoms): 164 s on 16 vCPUs (AMD EPYC).", "search for an interface's structure with the learned potential PET-MAD, 2 runs (127 atoms): 614 to 940 s each on 32 vCPUs (AMD EPYC).", "first relaxation of a capacitor with the learned potential PET-MAD, 8 runs (163 to 199 atoms): 20 to 68 s each on 8 vCPUs (AMD EPYC).", "r²SCAN+rVV10 relaxation of a capacitor in VASP, with steps from PET-MAD, 8 runs (163 to 199 atoms): 1,374 to 5,808 s each on 32 vCPUs (AMD EPYC).", "r²SCAN+rVV10 single point of a capacitor in VASP, with Bader charges by critic2 (199 atoms): 2,496 s on 32 vCPUs (AMD EPYC).", "PBEsol, LDA, RPBE single points of a capacitor in VASP (199 atoms): 2,264 s on 32 vCPUs (AMD EPYC).", "PBEsol single point of a capacitor in VASP (199 atoms): 2,049 s on 32 vCPUs (AMD EPYC).", "r²SCAN+rVV10 single point of a capacitor with spin in VASP (199 atoms): 6,656 s on 32 vCPUs (AMD EPYC).", "TASK single point of a capacitor in VASP (199 atoms): 1,824 s on 32 vCPUs (AMD EPYC).", "r²SCAN+rVV10 band edges and Berry phase of a crystal that repeats the film's middle in VASP (12 atoms): 87 s on 32 vCPUs (AMD EPYC)."]}